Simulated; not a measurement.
{"formula": "Ge2TeS2", "space_group": "Cc", "property": "Seebeck coefficient against doping and temperature", "of": {"carriers": "holes"}, "method": {"name": "Boltzmann equation at a constant relaxation time, on r²SCAN's bands with spin–orbit coupling and without rVV10", "program": "The DFT code and BoltzTraP2 26.3.1", "known_error": "In our only tests with gaps over 1 eV in r²SCAN, on three oxides and TiCoSb, whose gaps reach 2.2 eV, it fell short of all 14 measured coefficients, typically by a third."}, "notes": ["BoltzTraP2 interpolated the bands from 536 k-points that symmetry leaves distinct, and misses further points near the edges by about 2 meV.", "Each mass is that of one parabolic band with as many holes and the same conductivity or Seebeck coefficient.", "The values without an axis are for grains of all orientations side by side. In so low a symmetry the axes are the conductivity's principal ones, which are found anew at each doping and temperature.", "While one sign of carrier conducts, the coefficient depends on how the relaxation time changes with energy, and not on its length. The second set of values has scattering in proportion to the density of states, which in doped crystals missed measurements by more, nearly always falling short, and sometimes had the wrong sign.", "Doping only moves the Fermi level in the static crystal's bands, which is crude at 10²¹ per cm³. Phonon drag and polarons are left out, and whether the crystal can be so doped or so heated isn't calculated.", "The remaining notes are on the crystal's structure and ground state.", "The gap in r²SCAN+rVV10 is typically 20 to 30% too narrow, by our tests."], "caution": "Some of these results are doubtful; see the notes after them.", "structure": {"cell": {"a": 9.668, "b": 14.206, "c": 6.706, "beta": 135.03}, "sites": [["Ge", "4a", 0, 0.0596, 0], ["Ge", "4a", 0.229, 0.2313, 0.1463], ["Te", "4a", 0.3291, 0.4151, -0.0218], ["S", "4a", 0.3203, 0.0742, 0.2941], ["S", "4a", 0.4578, 0.2965, 0.6099]], "relaxed_in": "r²SCAN+rVV10", "starting_structure": "a calculated one from the Alexandria database"}, "values": {"net_doping_per_cm3": [1e+18, 1e+19, 1e+20, 1e+21], "seebeck_coefficient_microvolt_per_K": {"300 K": [552, 356, 179, 65], "600 K": [666, 469, 277, 110], "900 K": [714, 522, 325, 140]}, "seebeck_coefficient_with_scattering_by_density_of_states_microvolt_per_K": {"300 K": [487, 291, 108, 39], "600 K": [584, 387, 197, 64], "900 K": [643, 450, 256, 92]}, "seebeck_coefficient_by_axis_microvolt_per_K": {"best conducting": {"300 K": [537, 341, 164, 62], "600 K": [651, 453, 263, 100], "900 K": [698, 506, 311, 154]}, "second": {"300 K": [580, 384, 203, 70], "600 K": [691, 493, 298, 121], "900 K": [735, 540, 343, 126]}, "third": {"300 K": [561, 364, 176, 51], "600 K": [655, 457, 263, 109], "900 K": [701, 514, 319, 148]}}, "conductivity_over_relaxation_time_1e18_per_ohm_m_s": {"300 K": [0.024, 0.24, 2.4, 20], "600 K": [0.021, 0.21, 2.1, 18], "900 K": [0.019, 0.18, 1.8, 16]}, "conductivity_over_relaxation_time_by_axis_1e18_per_ohm_m_s": {"best conducting": {"300 K": [0.045, 0.44, 4.1, 29], "600 K": [0.034, 0.34, 3.3, 26], "900 K": [0.028, 0.28, 2.7, 22]}, "second": {"300 K": [0.022, 0.23, 2.4, 27], "600 K": [0.025, 0.25, 2.5, 24], "900 K": [0.024, 0.24, 2.4, 22]}, "third": {"300 K": [0.0057, 0.057, 0.57, 3.5], "600 K": [0.0049, 0.049, 0.47, 3.4], "900 K": [0.0041, 0.04, 0.39, 3.2]}}, "undoped_seebeck_coefficient_microvolt_per_K": {"900 K": -20}, "undoped_seebeck_coefficient_with_scattering_by_density_of_states_microvolt_per_K": {"900 K": 31}, "undoped_seebeck_coefficient_by_axis_microvolt_per_K": {"best conducting": {"900 K": -120}, "second": {"900 K": 251}, "third": {"900 K": -342}}, "undoped_conductivity_over_relaxation_time_1e18_per_ohm_m_s": {"900 K": 0.002}, "undoped_conductivity_over_relaxation_time_by_axis_1e18_per_ohm_m_s": {"best conducting": {"900 K": 0.0033}, "second": {"900 K": 0.002}, "third": {"900 K": 0.00065}}, "undoped_carriers_of_each_sign_per_cm3": {"900 K": 5.3e+16}, "fermi_level_below_the_valence_band_top_eV": {"300 K": [-0.1, -0.04, 0.03, 0.17], "600 K": [-0.27, -0.15, -0.02, 0.16], "900 K": [-0.46, -0.28, -0.1, 0.13]}, "conductivity_mass_in_electron_masses": {"300 K": [1.2, 1.2, 1.2, 1.4], "600 K": [1.3, 1.3, 1.4, 1.6], "900 K": [1.5, 1.5, 1.6, 1.8]}, "seebeck_mass_in_electron_masses": {"300 K": [1.6, 1.6, 1.7, 2.2], "600 K": [1.9, 1.9, 2.0, 2.0], "900 K": [1.9, 1.9, 1.9, 1.9]}, "highest_power_factor_over_relaxation_time_1e10_W_per_m_K2_s": {"300 K": 10, "600 K": 24, "900 K": 33}, "doping_at_that_power_factor_per_cm3": {"300 K": 5e+20, "600 K": 5e+20, "900 K": 7e+20}, "seebeck_coefficient_at_that_power_factor_microvolt_per_K": {"300 K": 99, "600 K": 152, "900 K": 173}, "with_a_coefficient_of_at_least_100_microvolt_per_K": {"highest_power_factor_over_relaxation_time_1e10_W_per_m_K2_s": {"300 K": 10}, "doping_at_that_power_factor_per_cm3": {"300 K": 5e+20}, "seebeck_coefficient_at_that_power_factor_microvolt_per_K": {"300 K": 101}}, "gap_of_these_bands_eV": 1.37}, "ground_state": {"method": "r²SCAN+rVV10", "program": "dft", "energy_above_hull_meV_per_atom": 159, "magnetic_order": "none"}, "notes_on_the_results": {"notes": ["The bands have a gap of 1.37 eV, against a gap of 1.46 eV without spin–orbit coupling.", "Within 0.3 eV of their top, the valence bands have maxima at the zone-boundary point k = (0, 1, 0) (one valley), at a point near k = (0.77, 0, −0.15) (2 valleys, in one spin–orbit branch, 0.24 eV lower) and at the zone-boundary point k = (0, 1, 0) (one valley, in one spin–orbit branch, 0.26 eV lower). Here k is in the reciprocal axes of the conventional cell. Valleys with a barrier of under 15 meV between them count as one. Where the coupling parts the spins, a valley that is named for a point may lie beside it.", "The undoped values hang on the gap, and the coefficient above all on the assumption that electrons and holes have the same relaxation time. At 900 K the two sets disagree even in its sign, so the bands alone don't settle it. At 900 K they hold only for a perfect crystal, since a real one's defects can outnumber so few carriers. At 300 and 600 K the gap is too wide for the sums to give them.", "The highest power factor is sought among the dopings of 10¹⁷ to 10²¹ per cm³ that give the coefficient the carriers' own sign, and leave the Fermi level within 0.5 eV of the gap. At 300 K its coefficient is under 100 μV/K in size, so the carriers' own conduction of heat would leave a poor thermoelectric."]}, "run_times": {"this_property": ["r²SCAN single point, 2 runs (10 atoms): 11 s (32 k-points) and 24 s (128 k-points) on 4 vCPUs (AMD EPYC).", "r²SCAN single point with band energies (10 atoms, 32 k-points, bands at 65 k-points): 6 s on 16 vCPUs (AMD EPYC).", "r²SCAN single point with band energies, 3 runs (10 atoms, 32 k-points): from 15 s (bands at 15 k-points) to 25 s (bands at 51 k-points) on 4 vCPUs (AMD EPYC), summing to 58 s.", "r²SCAN+SOC single point with band energies, 3 runs (10 atoms, 32 k-points): from 33 s (bands at 44 k-points) to 1.8 min (bands at 262 k-points) on 16 vCPUs (AMD EPYC), summing to 4.0 min.", "BoltzTraP2, band interpolation and Boltzmann transport (10 atoms, 16 bands, 536 irreducible k-points): 7 s on 4 vCPUs (AMD EPYC).", "BoltzTraP2, band interpolation and search for valleys (10 atoms, 16 bands, 536 irreducible k-points): 4 s on 4 vCPUs (AMD EPYC).", "Together these used 73 vCPU-minutes."]}}